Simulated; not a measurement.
{"formula": "La2MnRh3Sn4", "space_group": "P-4m2", "property": "magnetic moments under pressure", "method": {"name": "r²SCAN, from cells of slightly less and more volume with the shape and atoms relaxed, at 0 K", "program": "dft", "known_error": "In our tests of r²SCAN on three strongly magnetic metals, the net moment's fall with pressure was within 12% of the measured one in two of them, but three times too small in YFe₂, and in 29 crystals whose d ln m/d ln V was 1 or more, another meta-GGA found no magnetic order in half, and typically differed by a factor of two in the rest."}, "notes": ["The values leave out spin–orbit coupling.", "The remaining notes are on the crystal's structure and ground state.", "r²SCAN can give a metal moments that are too large, or that the real one lacks, and can choose the wrong order."], "caution": "Some of these results are doubtful; see the notes after them.", "structure": {"cell": {"a": 4.485, "c": 11.087}, "sites": [["La", "2g", 0, 0.5, 0.2543], ["Mn", "1a", 0, 0, 0], ["Rh", "1b", 0.5, 0.5, 0], ["Rh", "2g", 0, 0.5, 0.6271], ["Sn", "1c", 0.5, 0.5, 0.5], ["Sn", "1d", 0, 0, 0.5], ["Sn", "2g", 0, 0.5, 0.8627]], "relaxed_in": "r²SCAN", "starting_structure": "a calculated one from the Alexandria database"}, "values": {"log_moment_slope_with_log_volume": 0.45, "hydrostatic_bulk_modulus_GPa": 102}, "ground_state": {"method": "r²SCAN", "program": "dft", "energy_above_hull_meV_per_atom": 55, "magnetic_order": "antiferromagnetic"}, "notes_on_the_results": {"notes": ["With 2% less and more volume (steps of 0.02 in ln V), and the shape and atoms relaxed, in the same magnetic order, the pressure changes by +2.14 and −1.95 GPa, which is a bulk modulus of 102 GPa. Each 1% of volume changes a by 0.40% and c by 0.21%.", "The integral of the spin density's size, which is 0.49 μB per atom, changes by −0.93% when squeezed and by +0.87% when stretched, so d ln m/d ln V is 0.45.", "Its elastic constants didn't settle whether the structure is mechanically stable, and these results are for it with its symmetry kept."]}, "run_times": {"this_property": ["r²SCAN relaxation in a fixed cell, 6 runs (20 atoms, 216 k-points, spin-polarised): from 83 s (3 steps) to 5.9 min (4 steps) on 16 vCPUs, summing to 19 min."]}}